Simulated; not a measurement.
{"formula": "NpSnF6", "space_group": "Fm-3m", "property": "band gap", "method": {"name": "HSE06, without phonons or spin–orbit coupling", "program": "dft", "known_error": "We have no test on such magnets, and in our tests on four magnetic dioxides of actinides HSE06 missed the measured gap by 0.3 eV on average."}, "notes": ["Whether the gap is direct is judged in the zone of the magnetic cell, which is twice as large as the crystal's primitive cell and folds its bands.", "Spin–orbit coupling, which is left out, splits a partly filled f shell, and may change this gap markedly.", "The remaining notes are on the crystal's structure and ground state.", "A partly filled 5f shell has several states in r²SCAN, and a calculation can end in one that is up to 0.1 eV per atom above the lowest, with another gap and another ranking of the magnetic orders.", "The ground state's moments on neptunium are the spins alone, without the orbital moments that spin–orbit coupling brings. The real moments on neptunium, and their order, may be quite different, or they may vanish.", "r²SCAN puts the filled 5f levels of neptunium too high and the empty ones too low, so the real gap may be much wider than r²SCAN's, as it was by 1.5 to 2 eV in our tests of three dioxides.", "r²SCAN can choose the wrong magnetic order, or give one to a crystal that really has none."], "caution": "Some of these results are doubtful; see the notes after them.", "structure": {"cell": {"a": 9.109}, "sites": [["Np", "4a", 0, 0, 0], ["Sn", "4b", 0.5, 0.5, 0.5], ["F", "24e", 0.239, 0, 0]], "relaxed_in": "r²SCAN", "starting_structure": "a calculated one from the Alexandria database"}, "values": {"band_gap_eV": 3.76, "gap_type": "direct", "least_direct_gap_eV": 3.76, "band_gap_with_spin_orbit_eV": null}, "ground_state": {"method": "r²SCAN", "program": "dft", "energy_above_hull_meV_per_atom": 113, "band_gap_eV": 2.1, "band_gap_with_spin_orbit_eV": 1.92, "magnetic_order": "antiferromagnetic"}, "notes_on_the_results": {"notes": ["HSE06's state is the lower of two that were found with the d or f orbitals filled differently, by 75 meV per atom.", "HSE06 with spin–orbit coupling isn't set up here for magnets. The change that the coupling makes in r²SCAN would leave a gap of 3.58 eV, but what it does to this partly filled shell there needn't hold in HSE06."]}, "run_times": {"this_property": ["HSE06 single point with band energies, 2 runs (16 atoms, 25 k-points, bands at 5 k-points, spin-polarised): 3.6 to 4.6 min each on 16 vCPUs (Intel Xeon).", "PBEsol+U single point, 2 runs (16 atoms, 16 k-points, spin-polarised): 13 to 15 s each on 4 vCPUs (Intel Xeon).", "PBEsol+U search for the lowest filling of the orbitals (16 atoms, 16 k-points, spin-polarised, light settings): 3.1 min on 4 vCPUs (Intel Xeon).", "Together these used 2.4 vCPU-hours."]}}